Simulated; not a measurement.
{"formula": "Ba2CuO2F2", "space_group": "I4/mmm", "property": "electronic permittivity and Born charges", "method": {"name": "HSE06 perturbation theory, with the ions held, on the structure from r²SCAN, in its magnetic order and averaged over that order's domains", "program": "dft", "known_error": "In our tests of HSE06 on 15 magnetic insulators, beside four in which it gave no value or didn't finish, the electronic permittivity was typically 6% from the measured one, and no crystal's mean error was much over 10%, except in two compounds of Eu, whose values were 20 and 51% too high."}, "notes": ["The indices and the reflectance, at normal incidence, hold well below the gap and above the vibrations, and the polarisability is by Clausius and Mossotti's relation. A single permittivity is a mean over directions, and the single index and the reflectance follow from the mean electronic permittivity. The principal indices are listed lowest first, and the birefringence is their spread.", "Tensors have x along a and y in the plane of a and b, and a Born tensor is that of the atom at its site's listed position, with a row for each direction of the field.", "The structure's stability wasn't tested in HSE06.", "The remaining notes are on the crystal's structure and ground state.", "r²SCAN can choose the wrong magnetic order, or give one to a crystal that really has none."], "caution": "Some of these results are doubtful; see the notes after them.", "structure": {"cell": {"a": 3.916, "c": 14.592}, "sites": [["Ba", "4e", 0, 0, 0.3716], ["Cu", "2a", 0, 0, 0], ["O", "4c", 0, 0.5, 0], ["F", "4e", 0, 0, 0.1842]], "relaxed_in": "r²SCAN", "starting_structure": "a calculated one from the Open Quantum Materials Database"}, "values": {"electronic_permittivity": 3.51, "refractive_index": 1.87, "principal_refractive_indices": [1.73, 1.941, 1.941], "birefringence": 0.212, "reflectance_below_the_gap": 0.092, "electronic_polarisability_Å3_per_formula_unit": 12.2, "electronic_permittivity_tensor": [[3.77, 0, 0], [0, 3.77, 0], [0, 0, 2.99]], "born_charges_e": [{"site": "Ba", "mean": 2.63, "tensor": [[2.5, 0, 0], [0, 2.5, 0], [0, 0, 2.88]]}, {"site": "Cu", "mean": 1.93, "tensor": [[2.52, 0, 0], [0, 2.52, 0], [0, 0, 0.74]]}, {"site": "O", "mean": -2.16, "tensor": [[-2.07, 0, 0], [0, -2.88, 0], [0, 0, -1.54]]}, {"site": "F", "mean": -1.43, "tensor": [[-1.29, 0, 0], [0, -1.29, 0], [0, 0, -1.71]]}]}, "ground_state": {"method": "r²SCAN", "program": "dft", "energy_above_hull_meV_per_atom": 7, "magnetic_order": "antiferromagnetic"}, "notes_on_the_results": {"notes": ["Where the gap without exact exchange is narrow or closed, as it is here, HSE06's electronic permittivity can be far off.", "The remaining notes are on the crystal's structure and ground state.", "Without a U, the gap in r²SCAN of a compound with moments on an open d shell can be several times too narrow."]}, "run_times": {"this_property": ["HSE06 single point (14 atoms, 36 k-points, spin-polarised): 20 s on 16 vCPUs (AMD EPYC).", "HSE06 DFPT permittivity and Born charges with their ground state (14 atoms, 36 k-points, further k-points of its own for the field's response, spin-polarised): 2.9 min on 32 vCPUs (AMD EPYC).", "Together these used 97 vCPU-minutes."]}}